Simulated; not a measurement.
{"formula": "CuNb2O6", "space_group": "C2", "property": "relaxed structure and formation energy", "method": {"name": "r²SCAN", "program": "dft", "known_error": "On oxides and halides in our tests, it missed measured formation enthalpies by 0.07 eV per atom and volumes by 1% on average. Its competing phases and elements may have used any of our builds. Put on one zero, their energies agreed within 0.13 meV per atom in nine of ten, but about one magnetic run in fifty ended in another state."}, "notes": ["A learned potential took the relaxation's first steps, and DFT finished it. No distortion of lower symmetry was looked for, except any that an order of spins or orbitals brings, so the crystal may be unstable against one.", "The hull is built from a list of measured and predicted phases of these elements, in the same method. Most of those were relaxed by a learned potential and then loosely by DFT, which in a few left the potential's cell as it was.", "In our tests the cohesive energies of 22 transition metals missed by 0.4 eV per atom on average, and a compound carries its elements' errors in proportion.", "A label such as Cu1 counts that element's sites, in the structure's order.", "The formation energy is relative to fcc Cu, bcc Nb and O₂ molecules.", "r²SCAN can choose the wrong magnetic order, or give one to a crystal that really has none."], "caution": "Some of these results are doubtful; see the notes after them.", "structure": {"cell": {"a": 15.305, "b": 8.51, "c": 4.595, "beta": 90.81}, "sites": [["Cu", "2a", 0, 0, 0], ["Cu", "4c", 0.1674, 0.4926, 0.4935], ["Nb", "2a", 0, 0.6303, 0], ["Nb", "2b", 0, 0.2943, 0.5], ["Nb", "4c", 0.1476, 0.8462, 0.5092], ["Nb", "4c", 0.1845, 0.1816, 0.001], ["O", "4c", 0.0458, 0.4877, 0.7434], ["O", "4c", 0.0535, 0.8288, 0.7701], ["O", "4c", 0.0582, 0.1653, 0.7745], ["O", "4c", 0.1073, 0.6657, 0.2662], ["O", "4c", 0.1108, 0.3198, 0.2695], ["O", "4c", 0.1192, 0.0035, 0.2544], ["O", "4c", 0.2113, 0.0009, 0.7665], ["O", "4c", 0.2196, 0.6691, 0.734], ["O", "4c", 0.2266, 0.3305, 0.7352]], "relaxed_in": "r²SCAN", "before_relaxation": {"source": "a calculated one from the Alexandria database", "space_group": "P321", "cell": {"a": 8.788, "c": 4.653}, "sites": [["Cu", "1a", 0, 0, 0], ["Cu", "2d", "1/3", "2/3", 0.4916], ["Nb", "3e", 0.6315, 0, 0], ["Nb", "3f", 0.2971, 0, 0.5], ["O", "6g", 0.1025, 0.5432, 0.7381], ["O", "6g", 0.1098, 0.8821, 0.7649], ["O", "6g", 0.2107, 0.7792, 0.2574]]}}, "values": {"formation_energy_eV_per_atom": -2.386, "energy_above_hull_meV_per_atom": 32, "cohesive_energy_eV_per_atom": 6.14, "band_gap_eV": 0.65, "gap_is_direct": false, "least_direct_gap_eV": 0.71, "density_g_per_cm3": 5.75, "volume_Å3_per_atom": 11.08, "magnetic_order": "ferromagnetic", "kind_of_order_is_decided_in_this_method": false, "net_moment_μB_per_formula_unit": 1.0, "dimensions_of_bonding": 3, "is_polar": true, "nearest_neighbours_Å": {"Nb–O": 1.83, "Cu–O": 1.97}, "neighbours": {"Cu1": "6 O (2 at 1.97, 2 at 1.98 and 2 at 2.15 Å) [CuO₆ octahedron, angles 84 to 95°]", "Cu2": "6 O at 1.98 to 2.22 Å [CuO₆ octahedron, uneven bonds, angles 84 to 96°]", "Nb1, Nb2, Nb3 and Nb4": "6 O at 1.83 to 2.25 Å [NbO₆ octahedron, uneven bonds, angles 76 to 109°]", "O1, O2, O3, O6, O8 and O9": "2 Nb (1 at 1.83 to 1.90 and 1 at 2.10 to 2.25 Å) and 1 Cu at 1.97 to 2.20 Å", "O4, O5 and O7": "2 Nb at 1.93 to 2.06 Å and 1 Cu at 1.99 to 2.22 Å"}, "shortest_distances_of_other_pairs_Å": {"Cu–Nb": 3.03, "Nb–Nb": 3.67}, "lowest_mixture_of_other_formulas": [{"formula": "Nb2O5", "space_group": "C2/c", "share_of_atoms": 0.778, "formation_energy_eV_per_atom": -2.889, "structure_is_from": "the Materials Project"}, {"formula": "CuO", "space_group": "C2/c", "share_of_atoms": 0.222, "formation_energy_eV_per_atom": -0.771, "structure_is_from": "the Materials Project"}], "energy_above_that_mixture_meV_per_atom": 32}, "measured": ["Measured on CuNb2O6 (phase not stated): band gap 1.9 eV.", "Measured on CuNb2O6 (phase not stated): band gap 1.9 eV (powder, p-type, solution combustion synthesis, calcined at 600 C).", "Measured on CuNb2O6 (phase not stated): density 5.6 g/cm³.", "Measured on Nb2CuO6 (Pbcn): volume 11.26 Å³/atom (diffraction)."], "notes_on_the_results": {"notes": ["Opposed spins lay about as low or lower in the rougher runs, and that order may not have been relaxed in the structure by which parallel spins then gained, so the kind of order isn't decided.", "The crystal's relaxation began in space group P321 with 27 atoms in the primitive cell, and didn't keep that symmetry.", "Through its 6 O, each Cu shares edges with 3 Nb, and corners with 6 Nb. Through their 6 O, Nb1 and Nb4 each share an edge with 1 Cu, and corners with 4 Cu and 6 Nb (Nb–O–Nb 132 to 139°). Through their 6 O, Nb2 and Nb3 each share edges with 2 Cu, and corners with 2 Cu and 6 Nb (Nb–O–Nb 132 to 139°).", "Another structure of this formula, a measured one (COD 1006090) in space group P2_1/c, lies 30 meV per atom below the crystal. That structure has a formation energy of −2.416 eV per atom and 11.4 Å³ per atom, and is listed with 36 atoms in its primitive cell. On its own mesh of k-points, that structure's gap is 1.3 eV in r²SCAN (a full calculation may find another magnetic order, and a gap that differs by about 1 eV).", "The band gap is indirect, from the zone-boundary point k = (0.5, 0.5, 0) to a point near k = (0.41, 0.2, −0.45). Both edges of the gap belong to the minority spin. The least direct gap within one spin lies at a point near k = (0, 0.26, 0). Here k is in the reciprocal axes of the conventional cell.", "Without a U, the gap in r²SCAN of a compound with moments on an open d shell can be several times too narrow."]}, "run_times": {"relaxation_and_ground_state": ["The learned potential PET-MAD, first guess at the structure, which DFT may not use (27 atoms): 12 s on 4 vCPUs (AMD EPYC).", "r²SCAN single point, 3 runs (27 atoms): from 21 s (84 k-points, light settings) to 39 s (36 k-points, spin-polarised) on 4 vCPUs (AMD EPYC), summing to 90 s.", "r²SCAN single point, 29 runs (spin-polarised): from 13 s (27 atoms, 84 k-points, light settings) to 5.7 min (108 atoms, 28 k-points, light settings) on 16 vCPUs (AMD EPYC), summing to 23 min.", "r²SCAN relaxation, 11 runs (spin-polarised): from 57 s (27 atoms, 64 k-points, 7 steps) to 12 min (108 atoms, 40 k-points, 14 steps) on 16 vCPUs (AMD EPYC), summing to 41 min.", "r²SCAN single point with band energies, 2 runs (27 atoms, 120 k-points, spin-polarised): 47 s (bands at 43 k-points) and 71 s (bands at 118 k-points) on 16 vCPUs (AMD EPYC).", "Together these used 18 vCPU-hours."]}}